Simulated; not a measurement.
{"formula": "K2PdCl4", "space_group": "P4/mmm", "property": "infrared spectrum", "method": {"name": "r²SCAN+rVV10, from the harmonic vibrations at Γ and the Born charges, with the response to a field in r²SCAN", "program": "dft", "known_error": "In our tests of r²SCAN on 200 measured infrared and Raman lines of 41 crystals, half of the frequencies were within 1.6% and nine in ten within 7%, soft ones worst, but no intensity was compared with a measurement."}, "notes": ["Only a few kinds of bond are examined in naming a mode's motion, so it may also stretch others.", "The lines are at their harmonic, transverse frequencies. Stability away from Γ wasn't calculated. Intensities are areas, averaged over directions and for a mole of the formula as it's written. A relative one has the largest as 100, and is null where symmetry forbids the line. Brackets give the direction of the field that is absorbed. Only the main shares of the kinetic energy are given.", "The remaining notes are on the crystal's structure and ground state.", "In our tests on compounds of Rh, Ir, Pd, Pt or Au with oxygen or a halogen, the gap in r²SCAN+rVV10 was typically 30 to 50% narrower than HSE06's, which may itself be too wide."], "structure": {"cell": {"a": 7.002, "c": 4.008}, "sites": [["K", "2e", 0, 0.5, 0.5], ["Pd", "1a", 0, 0, 0], ["Cl", "4j", 0.2339, 0.2339, 0]], "relaxed_in": "r²SCAN+rVV10", "starting_structure": "a measured one from the Crystallography Open Database"}, "values": {"infrared_active_lines": 6, "strongest_line_cm-1": 326, "its_intensity_km_per_mol": 158, "total_intensity_km_per_mol": 468, "highest_polar_longitudinal_frequency_cm-1": 338, "lines": [{"frequency_cm-1": 87, "symmetry": "Eg", "relative_intensity": null, "raman_active": true, "kinetic_energy": "Cl 100%", "motion": "turns PdCl₄ groups"}, {"frequency_cm-1": 99, "symmetry": "Eu (⊥ c)", "relative_intensity": 51, "raman_active": false, "kinetic_energy": "K 69%, Pd 19%"}, {"frequency_cm-1": 106, "symmetry": "A2g", "relative_intensity": null, "raman_active": false, "kinetic_energy": "Cl 100%", "motion": "turns PdCl₄ groups"}, {"frequency_cm-1": 111, "symmetry": "A2u (∥ c)", "relative_intensity": 19, "raman_active": false, "kinetic_energy": "Pd 50%, K 49%"}, {"frequency_cm-1": 114, "symmetry": "B1u", "relative_intensity": null, "raman_active": false, "kinetic_energy": "Cl 100%", "motion": "bends PdCl₄ groups"}, {"frequency_cm-1": 116, "symmetry": "B2u", "relative_intensity": null, "raman_active": false, "kinetic_energy": "K 100%"}, {"frequency_cm-1": 122, "symmetry": "Eu (⊥ c)", "relative_intensity": 45, "raman_active": false, "kinetic_energy": "K 96%"}, {"frequency_cm-1": 167, "symmetry": "A2u (∥ c)", "relative_intensity": 57, "raman_active": false, "kinetic_energy": "Cl 56%, K 27%, Pd 18%", "motion": "bends PdCl₄ groups"}, {"frequency_cm-1": 197, "symmetry": "Eu (⊥ c)", "relative_intensity": 25, "raman_active": false, "kinetic_energy": "Cl 84%", "motion": "bends PdCl₄ groups"}, {"frequency_cm-1": 201, "symmetry": "B1g", "relative_intensity": null, "raman_active": true, "kinetic_energy": "Cl 100%", "motion": "bends PdCl₄ groups"}, {"frequency_cm-1": 266, "symmetry": "B2g", "relative_intensity": null, "raman_active": true, "kinetic_energy": "Cl 100%", "motion": "stretches Pd–Cl antisymmetrically"}, {"frequency_cm-1": 303, "symmetry": "A1g", "relative_intensity": null, "raman_active": true, "kinetic_energy": "Cl 100%", "motion": "stretches Pd–Cl symmetrically"}, {"frequency_cm-1": 326, "symmetry": "Eu (⊥ c)", "relative_intensity": 100, "raman_active": false, "kinetic_energy": "Cl 56%, Pd 43%", "motion": "stretches Pd–Cl antisymmetrically"}]}, "measured": ["The measured highest infrared-active phonon that isn't an LO mode is 332 cm⁻¹, by far-infrared spectroscopy (Adams and Morris, Nature, 1965).", "A measured frequency includes anharmonicity, which a harmonic one leaves out, and a mode that the measurement doesn't see can lie higher."], "ground_state": {"method": "r²SCAN+rVV10", "program": "dft", "energy_above_hull_meV_per_atom": 0, "magnetic_order": "none"}, "notes_on_the_results": {"notes": ["By symmetry, the optical modes are A1g + B1g + B2g + Eg, seen in Raman spectra alone; 2A2u + 4Eu, seen in infrared spectra alone; and A2g + B1u + B2u, seen in neither.", "The Born charges, as means over directions and each element's atoms, are 1.16 for K, 0.77 for Pd and −0.77 for Cl. A line's dipole needn't follow from the mean Born charges, since their principal values run from 0.66 to 1.58 for K, from 0.05 to 1.13 for Pd and from −1.17 to −0.51 for Cl."]}, "run_times": {"this_property": ["r²SCAN+rVV10 finite-difference Γ-point phonons with their ground state (7 atoms, 72 k-points): 16 s on 16 vCPUs (AMD EPYC).", "r²SCAN DFPT permittivity and Born charges with their ground state (7 atoms, 72 k-points, further k-points of its own for the field's response): 20 s on 4 vCPUs (AMD EPYC).", "Together these used 5.6 vCPU-minutes."]}}